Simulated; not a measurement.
{"formula": "MgMo3S4", "space_group": "P-1", "property": "Seebeck coefficient against doping and temperature", "of": {"carriers": "electrons"}, "method": {"name": "Boltzmann equation at a constant relaxation time, on HSE06's bands with spin–orbit coupling, as our own script fitted them to its levels and r²SCAN's", "program": "The DFT code and BoltzTraP2 26.3.1", "known_error": "In our only tests with gaps over 1 eV in r²SCAN, on three oxides and TiCoSb, whose gaps reach 2.2 eV, it fell short of all 14 measured coefficients, typically by a third."}, "notes": ["BoltzTraP2 interpolated the bands from 531 k-points that symmetry leaves distinct, and misses further points near the edges by about 2 meV.", "Each mass is that of one parabolic band with as many electrons and the same conductivity or Seebeck coefficient.", "The values without an axis are for grains of all orientations side by side. In so low a symmetry the axes are the conductivity's principal ones, which are found anew at each doping and temperature.", "While one sign of carrier conducts, the coefficient depends on how the relaxation time changes with energy, and not on its length. The second set of values has scattering in proportion to the density of states, which in doped crystals missed measurements by more, nearly always falling short, and sometimes had the wrong sign.", "The highest power factor is sought among the dopings of 10¹⁷ to 10²¹ per cm³ that give the coefficient the carriers' own sign, and leave the Fermi level within 0.5 eV of the gap.", "Doping only moves the Fermi level in the static crystal's bands, which is crude at 10²¹ per cm³. Phonon drag and polarons are left out, and whether the crystal can be so doped or so heated isn't calculated.", "The remaining notes are on the crystal's structure and ground state.", "The gap in r²SCAN is typically 20 to 30% too narrow, by our tests."], "caution": "Some of these results are doubtful; see the notes after them.", "structure": {"cell": {"a": 6.571, "b": 6.627, "c": 6.691, "alpha": 100.07, "beta": 90.94, "gamma": 98.09}, "sites": [["Mg", "2i", 0.0167, 0.209, 0.3973], ["Mo", "2i", 0.2306, 0.4043, 0.0438], ["Mo", "2i", 0.4164, 0.5313, 0.7359], ["Mo", "2i", 0.4589, 0.7718, 0.1039], ["S", "2i", 0.1441, 0.7061, 0.902], ["S", "2i", 0.2028, 0.1731, 0.7101], ["S", "2i", 0.2688, 0.6232, 0.3872], ["S", "2i", 0.364, 0.1384, 0.2106]], "relaxed_in": "r²SCAN", "starting_structure": "a calculated one from the Alexandria database"}, "values": {"net_doping_per_cm3": [1e+18, 1e+19, 1e+20, 1e+21], "seebeck_coefficient_microvolt_per_K": {"300 K": [-630, -433, -243, -76], "600 K": [-709, -511, -314, -123], "900 K": [-748, -550, -352, -157]}, "seebeck_coefficient_with_scattering_by_density_of_states_microvolt_per_K": {"300 K": [-528, -333, -162, -37], "600 K": [-644, -446, -252, -78], "900 K": [-698, -499, -302, -113]}, "seebeck_coefficient_by_axis_microvolt_per_K": {"best conducting": {"300 K": [-631, -433, -242, -75], "600 K": [-708, -510, -313, -125], "900 K": [-748, -550, -352, -156]}, "second": {"300 K": [-628, -430, -242, -75], "600 K": [-706, -507, -310, -114], "900 K": [-742, -543, -345, -149]}, "third": {"300 K": [-636, -439, -249, -85], "600 K": [-719, -521, -324, -135], "900 K": [-763, -565, -367, -175]}}, "conductivity_over_relaxation_time_1e18_per_ohm_m_s": {"300 K": [0.03, 0.3, 3.0, 24], "600 K": [0.023, 0.23, 2.2, 18], "900 K": [0.017, 0.17, 1.6, 14]}, "conductivity_over_relaxation_time_by_axis_1e18_per_ohm_m_s": {"best conducting": {"300 K": [0.039, 0.39, 3.8, 30], "600 K": [0.029, 0.29, 2.8, 23], "900 K": [0.021, 0.21, 2.1, 18]}, "second": {"300 K": [0.037, 0.37, 3.6, 29], "600 K": [0.027, 0.27, 2.7, 21], "900 K": [0.02, 0.2, 1.9, 16]}, "third": {"300 K": [0.015, 0.15, 1.4, 12], "600 K": [0.012, 0.12, 1.1, 9.8], "900 K": [0.0091, 0.091, 0.9, 7.9]}}, "undoped_seebeck_coefficient_microvolt_per_K": {"900 K": -384}, "undoped_seebeck_coefficient_with_scattering_by_density_of_states_microvolt_per_K": {"900 K": -396}, "undoped_seebeck_coefficient_by_axis_microvolt_per_K": {"best conducting": {"900 K": -441}, "second": {"900 K": -528}, "third": {"900 K": -64}}, "undoped_conductivity_over_relaxation_time_1e18_per_ohm_m_s": {"900 K": 0.00011}, "undoped_conductivity_over_relaxation_time_by_axis_1e18_per_ohm_m_s": {"best conducting": {"900 K": 0.00013}, "second": {"900 K": 0.00013}, "third": {"900 K": 8e-05}}, "undoped_carriers_of_each_sign_per_cm3": {"900 K": 4500000000000000.0}, "fermi_level_above_the_conduction_band_bottom_eV": {"300 K": [-0.11, -0.05, 0.01, 0.11], "600 K": [-0.3, -0.18, -0.06, 0.09], "900 K": [-0.52, -0.34, -0.16, 0.04]}, "conductivity_mass_in_electron_masses": {"300 K": [0.93, 0.93, 0.95, 1.2], "600 K": [1.2, 1.2, 1.3, 1.6], "900 K": [1.7, 1.7, 1.7, 2.0]}, "seebeck_mass_in_electron_masses": {"300 K": [2.9, 2.9, 3.0, 2.6], "600 K": [2.7, 2.7, 2.6, 2.3], "900 K": [2.4, 2.4, 2.4, 2.2]}, "highest_power_factor_over_relaxation_time_1e10_W_per_m_K2_s": {"300 K": 21, "600 K": 32, "900 K": 36}, "doping_at_that_power_factor_per_cm3": {"300 K": 3e+20, "600 K": 5e+20, "900 K": 7e+20}, "seebeck_coefficient_at_that_power_factor_microvolt_per_K": {"300 K": -158, "600 K": -185, "900 K": -192}, "gap_of_these_bands_eV": 1.89}, "ground_state": {"method": "r²SCAN", "program": "dft", "energy_above_hull_meV_per_atom": 0, "magnetic_order": "none"}, "notes_on_the_results": {"notes": ["The bands are r²SCAN's, corrected by a fit to HSE06's own levels at 52 k-points. Near the edges the fit misses a point that is left out of it by about 17 meV, on average.", "The bands have a gap of 1.89 eV, against a gap of 1.34 eV in r²SCAN with spin–orbit coupling.", "Within 0.3 eV of their bottom, the conduction bands have minima at a point near k = (−0.17, 0.22, 0.47) (2 valleys), at a point near k = (0.25, 0.45, −0.18) (2 valleys, 0.03 eV higher), at the zone-boundary point k = (0.5, 0, 0) (one valley, 0.20 eV higher), at a point near k = (0.53, −0.32, 0.17) (2 valleys, 0.27 eV higher) and further off at other points. Here k is in the reciprocal axes of the conventional cell. Near the conduction band's bottom the fit misses one of HSE06's own levels by 39 meV, so a valley there may be only the fit's, and the electrons' masses and coefficients may be well off. Valleys with a barrier of under 15 meV between them count as one.", "The undoped values hang on the gap, and the coefficient above all on the assumption that electrons and holes have the same relaxation time. At 900 K they hold only for a perfect crystal, since a real one's defects can outnumber so few carriers. At 900 K the coefficient can be tens of μV/K off, since the sums count no state over 18 kT from the Fermi level. At 300 and 600 K the gap is too wide for the sums to give them."]}, "run_times": {"this_property": ["r²SCAN+SOC single point with band energies, 11 runs (16 atoms, 36 k-points): from 28 s (bands at 10 k-points) to 76 s (bands at 76 k-points) on 16 vCPUs (Intel Xeon), summing to 9.6 min.", "Gaussian-process model of a hybrid's correction to the bands, 4 runs: 2 to 3 s each on 4 vCPUs (AMD EPYC), summing to 10 s.", "HSE06+SOC single point with band energies, 4 runs (16 atoms, 16 k-points, light settings): from 3.7 min to 5.9 min (both of those: bands at 12 k-points) on 16 vCPUs (Intel Xeon), summing to 20 min.", "BoltzTraP2, band interpolation and Boltzmann transport (16 atoms, 14 bands, 531 irreducible k-points): 5 s on 4 vCPUs (AMD EPYC).", "BoltzTraP2, band interpolation and search for valleys (16 atoms, 14 bands, 531 irreducible k-points): 3 s on 4 vCPUs (AMD EPYC).", "Together these used 7.9 vCPU-hours."]}}